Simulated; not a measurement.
{"formula": "BaLaAuS3", "space_group": "Cmcm", "property": "band gap", "method": {"name": "HSE06, without phonons or spin–orbit coupling, but for the values that name the coupling", "program": "dft", "known_error": "In our tests on 150 semiconductors to which it gave 1 to 4 eV, HSE06 missed the measured gap by 0.3 eV on average, and was up to about 1 eV too narrow in ionic ones."}, "notes": ["The change that spin–orbit coupling makes to the gap is from HSE06 made self-consistent with it.", "Coordinates of k are in the reciprocal axes of the conventional cell."], "structure": {"cell": {"a": 4.206, "b": 13.653, "c": 10.687}, "sites": [["Ba", "4c", 0, 0.2531, 0.25], ["La", "4a", 0, 0, 0], ["Au", "4c", 0, 0.5342, 0.25], ["S", "4c", 0, 0.9215, 0.25], ["S", "8f", 0, 0.3591, 0.5608]], "relaxed_in": "r²SCAN+rVV10", "starting_structure": "a calculated one, made by putting other elements into a structure from the Materials Project or the Crystallography Open Database and relaxing it with the learned potential PET-OMat"}, "values": {"band_gap_eV": 2.53, "gap_type": "indirect", "valence_top_at": "Γ", "conduction_bottom_at": "zone-boundary point k = (0, 1, 0)", "least_direct_gap_eV": 2.74, "least_direct_gap_at": "Γ", "band_gap_with_spin_orbit_eV": 2.51, "least_direct_gap_with_spin_orbit_eV": 2.69}, "ground_state": {"method": "r²SCAN+rVV10", "program": "dft", "energy_above_hull_meV_per_atom": 27, "band_gap_eV": 2.04, "band_gap_with_spin_orbit_eV": 2.01, "magnetic_order": "none"}, "run_times": {"this_property": ["HSE06 single point with band energies (12 atoms, 48 k-points, bands at 1 k-point): 27 s on 16 vCPUs (AMD EPYC).", "HSE06 single point (12 atoms, 12 k-points): 27 s on 16 vCPUs (AMD EPYC).", "HSE06+SOC single point (12 atoms, 12 k-points): 54 s on 16 vCPUs (AMD EPYC).", "Together these used 29 vCPU-minutes."]}}